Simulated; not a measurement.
{"formula": "TaVSe3", "space_group": "C2/m", "property": "band gap", "method": {"name": "HSE06, without phonons or spin–orbit coupling", "program": "dft", "known_error": "In our tests on 44 magnetic insulators of 3d metals, HSE06 missed the measured gap, mostly an edge of absorption, by 0.7 eV on average, and was usually too wide."}, "notes": ["Whether the gap is direct is judged in the zone of the magnetic cell, which is twice as large as the crystal's primitive cell and folds its bands.", "HSE06 can open a false gap in a magnetic chalcogenide, pnictide or intermetallic compound of V, Cr, Fe, Co or Ni that is really a metal, or make a real gap far too wide: in one of our tests three times the measured one.", "HSE06 with spin–orbit coupling isn't set up here for magnets.", "Spin–orbit coupling, which is left out, may change this gap.", "An atomic sphere holds only a third to three quarters of a 4d or 5d ion's spin."], "caution": "The crystal's structure or ground state is in some doubt; see the notes after the results.", "structure": {"cell": {"a": 13.273, "b": 3.259, "c": 11.716, "beta": 123.93}, "sites": [["Ta", "4i", 0.089, 0, 0.1452], ["V", "4i", 0.255, 0, 0.608], ["Se", "4i", 0.0898, 0, 0.3628], ["Se", "4i", 0.3211, 0, 0.3004], ["Se", "4i", 0.3942, 0, 0.0264]], "relaxed_in": "r²SCAN+rVV10", "starting_structure": "a calculated one from the Open Quantum Materials Database"}, "values": {"band_gap_eV": 0.2, "gap_type": "direct", "least_direct_gap_eV": 0.2, "band_gap_with_spin_orbit_eV": null, "sizes_of_the_largest_moments_within_atomic_spheres_μB": {"V": 1.01, "Ta": 0.19}}, "ground_state": {"method": "r²SCAN+rVV10", "program": "dft", "energy_above_hull_meV_per_atom": 150, "band_gap_eV": 0.0, "band_gap_with_spin_orbit_eV": 0.0, "magnetic_order": "antiferromagnetic"}, "notes_on_the_results": {"notes": ["The remaining notes are on the crystal's structure and ground state.", "DFT often gives a metal weak moments that the real one lacks, so this one's may not be real.", "The ground state's bands, in r²SCAN+rVV10, touch or overlap only slightly, and that functional can close a real gap."]}, "run_times": {"this_property": ["HSE06 single point with band energies, 3 runs (20 atoms, 40 k-points, spin-polarised): from 81 s (bands at 5 k-points) to 92 s (bands at 8 k-points) on 32 vCPUs (AMD EPYC), summing to 4.4 min.", "PBEsol+U single point, 3 runs (20 atoms, 10 k-points, spin-polarised): 14 to 19 s each on 4 vCPUs (AMD EPYC), summing to 52 s.", "PBEsol+U search for the lowest filling of the orbitals (20 atoms, 10 k-points, spin-polarised, light settings): 4.8 min on 4 vCPUs (AMD EPYC).", "PBEsol+U single point, 3 runs (20 atoms, 10 k-points, spin-polarised): 39 to 53 s each on 4 vCPUs (AMD EPYC), summing to 2.3 min.", "Together these used 2.9 vCPU-hours."]}}